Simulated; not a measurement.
{"formula": "Al2VF9", "space_group": "P-3m1", "property": "lattice thermal conductivity", "of": {"temperature_K": 300}, "method": {"name": "harmonic phonons by finite displacements in r²SCAN+U", "program": "Our DFT code for the forces and phonopy 4.13 for the interpolation, with our own scripts for the force constants and sums", "known_error": "In our tests of r²SCAN, 11 of 136 crystals with a measured structure had an imaginary mode, and in 7 crystals whose lowest mode was at 20i to 73i cm⁻¹, VASP's lay within 9 cm⁻¹ of it."}, "notes": ["Its magnetic state has less symmetry than its space group, as has any distortion that comes with it, which can split modes, and where it makes two kinds of one named point, the softer is listed.", "The remaining notes are on the crystal's structure and ground state.", "In our tests on five chlorides and bromides, the gap in r²SCAN with a U was up to 1.5 eV too narrow. We have tested no fluoride, whose gap may be several eV too narrow.", "r²SCAN+U can choose the wrong magnetic order, or give one to a crystal that really has none."], "caution": "Some of these results are doubtful; see the notes after them.", "structure": {"cell": {"a": 5.207, "c": 6.418}, "sites": [["Al", "2d", "1/3", "2/3", 0.3427], ["V", "1a", 0, 0, 0], ["F", "3f", 0.5, 0, 0.5], ["F", "6i", 0.1723, 0.8277, 0.178]], "relaxed_in": "r²SCAN+U (U = 1 eV on V)", "starting_structure": "a calculated one, made by putting other elements into a structure from the Materials Project or the Crystallography Open Database and relaxing it with the learned potential PET-OMat"}, "values": {"conductivity_W_per_m_K": null}, "ground_state": {"method": "r²SCAN+U", "program": "our DFT code", "energy_above_hull_meV_per_atom": 22, "magnetic_order": "ferromagnetic", "kind_of_order_is_decided_in_this_method": false}, "notes_on_the_results": {"notes": ["No conductivity was calculated, since the Boltzmann equation needs every phonon to be real.", "There are imaginary modes at 3 of the 6 wavevectors that were calculated. The lowest calculated mode is 66i cm⁻¹ at A. It has 100% of its kinetic energy on F. F moves furthest. So the crystal would distort at 0 K, unless zero-point motion prevents it. Heat can make such a structure stable, which harmonic phonons can't show.", "Its d or f orbitals are ordered, and how its modes split depends on which of their states the search found.", "The remaining notes are on the crystal's structure and ground state.", "The magnetic order is undecided, since the lowest states are too close to rank with confidence.", "The gap depends on the order: in r²SCAN+U and on the same k-points, another state, with opposed spins and no net moment, has a gap that is 0.10 eV wider."]}, "run_times": {"this_property": ["Our DFT code, r²SCAN+U single point (12 atoms, 144 k-points, spin-polarised): 29 s on 4 vCPUs (AMD EPYC).", "Our DFT code, r²SCAN+U single point, 104 runs (spin-polarised): from 18 s (12 atoms, 144 k-points) to 57 s (24 atoms, 72 k-points) on 16 vCPUs, summing to 63 min.", "Our DFT code, PBEsol+U single point, 5 runs (12 atoms, spin-polarised): from 6 s (36 k-points, light settings) to 12 s (288 k-points) on 4 vCPUs (AMD EPYC), summing to 47 s.", "Our DFT code, PBEsol+U search for the lowest filling of the orbitals, 2 runs (12 atoms, 18 k-points, spin-polarised, light settings): 5 to 15 s each on 4 vCPUs (AMD EPYC).", "Our DFT code, PBEsol+U relaxation (12 atoms, 60 k-points, spin-polarised, 7 steps): 37 s on 4 vCPUs (AMD EPYC).", "Our DFT code, PBEsol+U single point with band energies (12 atoms, 288 k-points, bands at 78 k-points, spin-polarised): 12 s on 16 vCPUs (AMD EPYC).", "Our DFT code, PBEsol+U single point with band energies (12 atoms, 288 k-points, bands at 34 k-points, spin-polarised): 17 s on 4 vCPUs (AMD EPYC).", "Our DFT code, PBEsol+U DFPT permittivity and Born charges with their ground state (12 atoms, 5×5×5 k-mesh, further k-points of its own for the field's response, spin-polarised): 46 s on 16 vCPUs (AMD EPYC).", "phonopy, phonon spectrum and thermal properties from given force constants (12 atoms): 3 s on 4 vCPUs (AMD EPYC).", "phonopy, phonon density of states from given force constants (12 atoms): 2 s on 4 vCPUs (AMD EPYC).", "Together these used 17 vCPU-hours."]}}